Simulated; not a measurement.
{"film": "amorphous In–Ga–Zn oxide (In:Ga:Zn = 2:2:1)", "defect": "one added H", "series": "Added H atoms in amorphous In–Ga–Zn oxide (In:Ga:Zn = 2:2:1), from site to site", "method": "Plane-wave PAW DFT in our DFT code, at the one k-point (¼, ¼, ¼) and at the film's own fixed lattice. r²SCAN found the structures, with the middle of a smooth cutoff at 330 eV in the searches and then at 540 eV. HSE06, DD-PBE0 and HISS are single points at those structures, at 510 eV. DD-PBE0 has 1/ε∞ = 0.278 of exact exchange, by the film's calculated ε∞, and HISS is a double range-separated hybrid. An even number of electrons was relaxed without spin, and then tested for a lower magnetic state in r²SCAN, but in the hybrids only at saddles with a narrow gap. \"HSE06, relaxed\" is no single point, but has each structure converged again in HSE06. At each charge DFT relaxed starting structures about the site, and for a full shell that stayed there a learned potential proposed more. The lowest form at the site was taken, which needn't be the lowest in the cell. Where hops were searched, it then settled, step by step, into any lower minimum that it reaches with its electrons kept, either over less than 0.2 eV or, if that minimum is no hop away, by a way no higher than its lowest hop. Values are for the settled form unless they say otherwise. H was searched throughout one sphere, of radius 3.5 Å about an O, so its forms lie at different places. At +1 it's a hydroxyl. At −1 it was searched as H⁻ on metal, and separately as a hydroxyl beside two electrons that metals trap within 4.2 Å of the H, and a level takes the lower of those in each method unless it says otherwise. That second search mostly began by drawing two metals together as the O between them made way. It had no learned potential, hops or settling, so how fast its form arises is unknown, and charge 0 wasn't started from it. A formation energy has the Fermi level at the conduction edge, counts O from ½O₂ and H from ½H₂ at rest, and has Kumagai and Oba's correction for a charge's images. A level (q/q′) is the Fermi level at which those charges tie. Levels are counted from the same method's conduction edge in the perfect cell, with its atoms at rest, so a negative one is in the gap and a positive one in the band. That edge is at Γ, from a 2×2×2 mesh. Electrons that spread over more than a quarter of the atoms are the band's, and give no value. Atoms' shares and charges, lengths and harmonic wavenumbers are r²SCAN's. A free energy adds the ideal gas and three modes for each atom that comes or goes, and no other change in the film's vibrations or edges. To see whether the glass itself had relaxed, each full shell's form was undone, with any missing O put back in the best of up to 25 holes. A form one hop away wasn't, and may include such a gain. It's the end of one of the lowest few hops, and others may end lower. In, Ga and Zn count as bonded to O within 2.65, 2.35 and 2.5 Å, and to H within 2.45, 2.2 and 2.25. A bond to O is broken or made if it passes that by 0.15 Å on both sides. Coordinates are in Å from the O, the vacant site, the H or the middle of two H.", "film's_making": "The film is modelled by 8 cubic, periodic and stoichiometric cells of 168 atoms, with no surface and no hydrogen of their own. A learned potential cooled each from a melt, at 10 K/ps from 1,900 to 700 K, at no pressure. r²SCAN relaxed the cells to zero pressure, though a cube keeps a shear stress of about 1 GPa, and aged them: it put a vacancy (neutral, and +2) or a proton at each O, or a hydride beside each metal atom, relaxed, undid that and relaxed again, and kept any form that was over 0.04 eV lower with no O–O or metal–metal bond. A wider search can still find lower ones. A sputtered or ALD film isn't made so, and its structure may differ.", "known_errors": "At 34 sites r²SCAN's search was repeated with twice the effort and another seed. Of their 60 forms, 49 kept their energy within 0.05 eV. Seven came out lower, by up to 0.4 eV (about 30% of r²SCAN's gap), and four higher, by up to 0.75. Forms in five compositions were relaxed again in cells eight times as large, in r²SCAN at the lower cutoff and with no new search. Some bare vacancies then gave their electrons to the band, and fell by 0.4 to 1.5 eV (30% of r²SCAN's gap or more), so the small cell can hold forms that a film wouldn't. They were all three neutral ones whose filled level lay within 0.3 eV of the conduction edge, three of 13 from there to 0.7, and seven of nine at +1 within 0.6, but none of 13 deeper forms. With electrons kept at the defect, 39 levels moved by 0.05 eV (root mean square; 4% of that gap), and 81 formation energies by 0.06, but 20 others, in which more than five atoms move over 0.5 Å, by 0.18 (15%). At the same structures, 16 r²SCAN levels differed in VASP by 0.04 eV, and 40 formation energies by 0.07 (root mean squares; 3 and 5% of the gap). From each method's conduction edge, 29 levels lay on average 0.57 eV higher in r²SCAN than in the RPA with G₀W₀'s edge, and 0.40 higher in HSE06 (19 and 14% of G₀W₀'s gap). DD-PBE0's and HISS's differed from the RPA's by 2 and 5% of it (root mean squares), though their gaps are 17% wider. Those tests were made before the hydroxyl was searched at −1. With about twice the starts its energy stayed within 0.05 eV at 17 of 24 sites, fell at six, by up to 0.3 eV (about 25% of r²SCAN's gap), and rose at one, by 0.4. A site then also starts from the whole cell's other minima, which lowered about one in eight, by a median of 0.3 eV and up to 1.2. Others may be missed by as much. In cells eight times as large, 20 forms with two electrons trapped beside one H were relaxed again too. Five of the nine whose filled level lay over r²SCAN's conduction edge or within 0.3 eV of it gave them to the band, but none of 11 deeper ones. With their electrons kept, their levels moved by 0.05 eV (root mean square; 3% of r²SCAN's gap). With the hydroxyl, 13 r²SCAN levels differed in VASP by 0.02 eV (2% of the gap), and 11 lay on average 0.57 eV over the RPA's, HSE06's 0.36 over, DD-PBE0's 0.04 under and HISS's 0.06 over (19, 12, 1 and 2% of G₀W₀'s gap). The correction for images puts its whole charge at the H, which by a model of two point charges lowers its level by about 0.02 eV.", "lab_check": "We found no measured thermodynamic level or formation energy of this defect in an amorphous film, so those and their trends with composition are unchecked. r²SCAN and HSE06 make H a shallow donor in crystalline ZnO, In₂O₃ and β-Ga₂O₃, as H or muonium is observed to be, while DD-PBE0 and HISS put its (+1/−1) level 0.3 eV under β-Ga₂O₃'s conduction edge. In dense amorphous InGaZnO₄ each method makes the lowest H⁺ stabler than the lowest H⁻ up to the conduction edge, in all eight cells, and in HSE06 no neutral atom was stable at any of 58 sites, as measured carriers and muons imply. A hydroxyl beside two trapped electrons, which was searched after that check, is stabler than the cell's lowest H⁺ at the edge in one of them in DD-PBE0 and HISS, and in none in r²SCAN or HSE06. With no bar set, H⁻'s filled level there (at the 50 or so sites where it stood out from the valence band) was on average 27% shallower in HSE06 than a measured state that grows with H but may be OH's, and 3 to 6% deeper in HISS and DD-PBE0. Five of hydrogen's harmonic wavenumbers in crystalline ZnO and In₂O₃ were 5.3% from measured ones in r²SCAN (root mean square, with the stretches' anharmonicity taken out), which just misses our bar of 5%. HSE06's gap of amorphous InGaZnO₄ is 21% under measured ones, and DD-PBE0's and HISS's are 8 to 9% over.", "cell": {"atoms": "In28 Ga28 Zn14 O98", "side_Å": 12.98, "film's_density_g/cm³": 5.88}, "site": "cell 8, site 164, an O that was chosen at random, apart from its cell's others", "cell's_gap_eV": {"r²SCAN": 1.27, "HSE06": 2.41, "DD-PBE0": 3.39, "HISS": 3.33, "HSE06, relaxed": 2.46}, "calculated_static_permittivity_in_the_correction": 12.5, "charges": [{"charge": "+1", "starting_structures": "55, of which 13 went to another place or bonding", "hydrogen_is": "a hydroxyl", "hydrogen": [{"nearest_O_Å": 1.02, "next_O_Å": 1.54, "between_those_O_Å": 2.53, "nearest_O's_metals": "In at 2.16 Å (5 O), In at 2.24 Å (6 O), In at 2.30 Å (6 O)", "Bader_charge_e": 0.62}], "from_the_chosen_site_Å": 3.81, "film's_change": {"furthest_move": "O by 0.67 Å", "move_over_0.5_Å": "2 O", "bonds_broken": "2 In–O and 1 Zn–O", "bonds_made": "1 In–O and 1 Zn–O"}, "atoms_within_3.5_Å_xyz": "H 0.00 0.00 0.00; O 0.92 -0.39 -0.22; O -1.18 0.98 0.10; In 1.47 1.55 -0.97; In 1.34 -1.57 1.64; O -0.86 -1.77 1.77; In 0.61 -1.20 -2.36; In -2.50 -0.46 1.04; O 0.86 2.60 0.83; Ga -1.03 2.62 0.91; O -1.54 -0.39 -2.65; Zn -2.39 1.11 -1.64; O -0.35 -2.82 -1.64; O 1.62 0.56 -2.89; O 2.52 0.09 2.42", "H's_wavenumbers_cm⁻¹": [2699, 1220, 1110], "formation_energy_eV": {"r²SCAN": -0.83, "HSE06": -0.65, "DD-PBE0": -0.24, "HISS": -0.28, "HSE06, relaxed": -0.62}, "of_which_the_images'_correction_in_r²SCAN_eV": 0.11, "to_add_for_a_free_energy_eV": {"for its H, against 0.05 bar of H₂": {"100 °C": 0.43}}}, {"charge": "0", "searched_without": "any start from the hydroxyl beside trapped electrons, which with one electron may be a form too, and the lowest", "starting_structures": "2, of which 1 trapped their charge elsewhere in the film and 1 gave electrons to the conduction band", "no_form": "r²SCAN found none here, and the hybrids weren't tried."}, {"charge": "−1", "searched_as": "H⁻ on metal", "starting_structures": "45, of which 8 went to another place or bonding and 11 gave electrons to the conduction band", "hydrogen_is": "H on metal", "hydrogen": [{"nearest_O_Å": 2.451, "its_metals": "In at 1.75 Å (4 O)", "Bader_charge_e": -0.38}], "from_the_chosen_site_Å": 3.01, "film's_change": {"furthest_move": "O by 1.71 Å", "move_over_0.5_Å": "3 O", "bonds_broken": "1 In–O and 1 Zn–O", "bonds_made": "1 In–O and 1 Zn–O"}, "atoms_within_3.5_Å_xyz": "H 0.00 0.00 0.00; In -0.77 1.28 -0.91; O 0.43 -0.08 2.41; Ga 1.46 -1.34 1.50; Ga -1.31 0.51 2.19; O -1.98 1.62 0.88; O 1.11 -2.53 0.10; O -1.13 -0.03 -2.58; O -2.06 -2.00 0.23; O 0.94 2.60 -0.89; O 1.90 -0.57 -2.33; O 2.96 -0.59 0.76; Zn -0.60 -3.03 0.90; Ga 0.34 -1.01 -3.17", "H's_wavenumbers_cm⁻¹": [1688, 666, 520], "highest_filled_Kohn–Sham_level_with_over_8%_on_H,_where_near_or_over_the_valence_edge_eV": {"r²SCAN": -1.21, "HSE06": -2.07, "DD-PBE0": -3.0, "HISS": -2.83, "HSE06, relaxed": -2.13}, "formation_energy_eV": {"r²SCAN": 1.5, "HSE06": 1.34, "DD-PBE0": 0.93, "HISS": 1.01, "HSE06, relaxed": 1.31}, "of_which_the_images'_correction_in_r²SCAN_eV": 0.12, "to_add_for_a_free_energy_eV": {"for its H, against 0.05 bar of H₂": {"100 °C": 0.29}}}, {"charge": "−1", "searched_as": "a hydroxyl beside two trapped electrons", "starting_structures": "98, of which 59 gave electrons to the conduction band, 5 went to another place or bonding and 1 trapped their charge elsewhere in the film", "hydrogen_is": "a hydroxyl", "hydrogen": [{"nearest_O_Å": 0.992, "next_O_Å": 1.74, "between_those_O_Å": 2.64, "nearest_O's_metals": "Ga at 2.06 Å (5 O), Zn at 2.09 Å (5 O), Zn at 2.10 Å (4 O)", "Bader_charge_e": 0.62}], "trapped_electrons": {"of_the_highest_filled_level": "In with 3 O has 22% (and gains 0.65 e), In with 4 O has 18% (and gains 0.47 e)", "closest_of_those_metals": "In–In at 2.91 Å, against 3.73 in the perfect film"}, "from_the_chosen_site_Å": 1.74, "film's_change": {"furthest_move": "O by 1.65 Å", "move_over_0.5_Å": "1 O and 1 In", "bonds_broken": "4 In–O", "bonds_made": "1 Ga–O"}, "atoms_within_3.5_Å_xyz": "H 0.00 0.00 0.00; O 0.35 0.91 0.16; O -0.11 -1.38 -1.06; Zn 0.16 1.74 -1.75; O 1.05 -1.29 1.85; Ga 2.40 0.71 0.07; O -1.98 -0.48 1.89; O 2.50 -0.93 -0.83; In 1.34 -2.48 0.15; Zn 0.43 2.02 1.95; In -2.80 0.90 0.24; Zn 1.26 -0.95 -2.50; Ga -0.67 -1.71 2.31; Ga -1.68 -1.73 -1.94; O 2.25 2.03 -1.19; O 2.31 1.37 1.90; O -3.09 -0.73 -1.20; O -1.65 1.48 -2.69", "H's_wavenumbers_cm⁻¹": [3212, 1050, 859], "trapped_electrons'_Kohn–Sham_level_eV": {"r²SCAN": -0.69, "HSE06": -1.32, "DD-PBE0": -2.18, "HISS": -1.85, "HSE06, relaxed": -1.39}, "formation_energy_eV": {"r²SCAN": 1.09, "HSE06": 0.87, "DD-PBE0": 0.48, "HISS": 0.69, "HSE06, relaxed": 0.84}, "of_which_the_images'_correction_in_r²SCAN_eV": 0.09, "to_add_for_a_free_energy_eV": {"for its H, against 0.05 bar of H₂": {"100 °C": 0.43}}, "relaxed_at_+1,_in_r²SCAN_at_the_lower_cutoff": {"over_the_form_given_at_+1_eV": 0.8, "film's_furthest_atom_from_its_first_place_Å": 0.64}}], "level_(+1/−1)_from_the_conduction_edge_eV": {"r²SCAN": 0.96, "HSE06": 0.76, "DD-PBE0": 0.36, "HISS": 0.48, "HSE06, relaxed": 0.73}, "that_level_with_each_form_at_−1_eV": {"searched as H⁻ on metal": {"r²SCAN": 1.17, "HSE06": 1.0, "DD-PBE0": 0.58, "HISS": 0.64, "HSE06, relaxed": 0.96}, "searched as a hydroxyl beside two trapped electrons": {"r²SCAN": 0.96, "HSE06": 0.76, "DD-PBE0": 0.36, "HISS": 0.48, "HSE06, relaxed": 0.73}}, "stable_charge_at_the_conduction_edge,_before_any_hop": {"r²SCAN": "+1", "HSE06": "+1", "DD-PBE0": "+1", "HISS": "+1", "HSE06, relaxed": "+1"}, "those_methods_agree_on_it": true, "notes": ["At charge +1, it settled outside the places or the bonding that were searched, and the values are for where it went.", "At charge +1, the film doesn't go back once the defect is undone, but in r²SCAN stays 0.06 eV over where it began.", "In the first form at −1, the film doesn't go back once the defect is undone, but in r²SCAN stays 0.64 eV over where it began."], "note_on_the_runs": "A run of rough relaxations has up to four, with the time of all and the steps of the longest.", "run_times": ["rough r²SCAN relaxations of a search, in our DFT code, 33 runs (168 to 169 atoms): 38 to 449 s each on 8 vCPUs (AMD EPYC).", "relaxations with a learned potential, and not DFT, 2 runs (169 atoms): 7 s each on one shared H100.", "r²SCAN relaxation and single point, in our DFT code, 6 runs (168 to 169 atoms): 198 to 597 s each on 8 vCPUs (AMD EPYC, Intel Xeon).", "single points in HSE06, DD-PBE0, HISS, with the search for lower states, in our DFT code, 3 runs (168 to 169 atoms): 41 to 60 s each on one H200.", "HSE06 relaxation and single point, in our DFT code, 3 runs (168 to 169 atoms): 26 to 28 s each on one H200.", "r²SCAN force constants by finite differences, in our DFT code, 3 runs (169 atoms): 233 to 466 s each on 8 vCPUs (AMD EPYC).", "the molecule H₂ in each method, in our DFT code (2 atoms): 50 s on one H200.", "rough r²SCAN relaxations of a search, in our DFT code, 27 runs (168 to 169 atoms): 161 to 1,376 s each on 4 vCPUs (AMD EPYC, Intel Xeon).", "single points in HSE06, DD-PBE0, HISS, with the search for lower states, in our DFT code (169 atoms): 58 s on one H100.", "HSE06 relaxation and single point, in our DFT code (169 atoms): 24 s on one H100.", "single points in r²SCAN, HSE06, DD-PBE0, HISS, with the search for lower states, in our DFT code (168 atoms): 121 s on one H200.", "single points in HSE06, with the search for lower states, in our DFT code (168 atoms): 41 s on one H200."]}